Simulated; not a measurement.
{"formula": "SrPdAgZn", "space_group": "R3m", "property": "Bader charges", "method": {"name": "r²SCAN, with Bader's analysis of the density", "program": "our DFT code", "known_error": "In our tests on over 100 crystals, our DFT code's and VASP's mean charges of an element differed by 0.01 e in the median, and by about 0.3 e at most, in perchlorates, where our DFT code's match a calculation with all the electrons."}, "notes": ["A Bader charge is not an oxidation state: in a salt it's usually smaller, and in an alloy it also counts how the atoms share the space.", "Our own script averages the atoms' charges, and gives any maximum of the density on a bond between two like atoms of a non-metal or metalloid to those atoms.", "Electrons between the atoms, as in an electride, count as an atom's unless the density has a maximum there."], "values": {"mean_charges_e": {"Sr": 1.39, "Pd": -0.93, "Ag": -0.56, "Zn": 0.11}, "mean_basin_volumes_Å3": {"Sr": 21.0, "Pd": 26.3, "Ag": 25.9, "Zn": 18.6}}, "structure": {"cell": {"a": 4.471, "c": 15.895}, "sites": [["Sr", "3a", 0, 0, 0], ["Pd", "3a", 0, 0, 0.1993], ["Ag", "3a", 0, 0, 0.8009], ["Zn", "3a", 0, 0, 0.5144]], "relaxed_in": "r²SCAN", "starting_structure": "a calculated one from the Alexandria database"}, "ground_state": {"method": "r²SCAN", "program": "our DFT code", "energy_above_hull_meV_per_atom": 59, "magnetic_order": "none"}, "run_times": {"this_property": ["Our DFT code, r²SCAN single point with Bader charges (4 atoms, 2,560 k-points): 45 s on 4 vCPUs (Intel Xeon)."]}}